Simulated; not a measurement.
{"material": "amorphous SiO₂/largely crystalline HfO₂ with an oxide layer of 50% Ga and 50% Sc", "family": "dipole layers between amorphous silica and largely crystalline hafnia", "design": {"dopant": "Ga", "codopant": "Sc", "share": 50}, "added_cations_1e14_per_cm2": {"Ga": 3.63, "Sc": 3.63}, "method": "Learned potentials made this structure. NEP89 quenched the two films, and PET-MAD relaxed them, and then, with every mass set to 25 u, melted the middle of the stack at 5000 K, held it at 3200 K for 4.5 ps, cooled it to 1400 K in 9 ps and then to 100 K, and relaxed it. r²SCAN at 500 eV (PAW, Γ point, dipole correction) then relaxed it for up to 12 steps, towards 0.12 eV/Å. Atoms tagged 0 stayed where the potentials put them, and those tagged 2 moved as one body. The undoped stacks' and crystalline oxides' values were calculated beforehand in the DFT code, with the same PAW files. A threshold shift is the vacuum step of a blank, which is the same stack with a layer of HfO₂, less this stack's.", "check_against_measurements": "This method missed its check: for six elements, differences between mean shifts were 0.32 V off, where 0.25 was allowed and predicting no change gives 0.44. That supports a large change's direction, and not its size. The other quantities are unchecked. No measured shift was compared for Ga. Measured with Sc alone, in other stacks: −0.05 V for a whole film of its oxide, with fixed charge taken out (Adachi et al., ECS Transactions 11(4), 157, 2007).", "limits": "There is no silicon channel, gate metal or fixed charge, and the layer was put at the interface by hand. The potentials have no explicit long-range electrostatics. PET-MAD's energies favour large dipoles more than r²SCAN's do, so it probably exaggerates differences between layers. The slab's free faces can set its gap. The melt's height is fixed by an assumed volume for each oxide, which the added thickness mostly repeats.", "note": "This is one small glass. Its step scatters from glass to glass by 0.6 to 1.2 V, depending on the layer, so only the mean of many is a prediction. A state's shares are as the DFT code divides it among the atoms, and another division would give other shares.", "zero_of_the_shifts": "The blank only adds HfO₂ to HfO₂, which should shift nothing, yet its vacuum step lies 0.26 ± 0.05 V from that of the stack with no layer, for an unknown cause. So the zero of these shifts is unsure by about that much, and those from the blank were mostly more negative than the measured ones. This layer's mean shift is negative from the blank and positive from the stack with no layer, so the calculation doesn't show which way it moves a threshold.", "threshold_shift_of_all_cells_V": {"mean": -0.052, "standard_error": 0.061, "cells": 126, "mean_from_the_stack_with_no_layer": 0.207}, "r2SCAN": {"vacuum_step_hafnia_less_silica_eV": -1.247, "slab_gap_eV": 4.247, "highest_filled_state_shares": {"Si": 0.03, "O": 0.95, "Hf": 0.0, "Sc": 0.01, "Ga": 0.0}, "lowest_empty_state_shares": {"Si": 0.02, "O": 0.47, "Hf": 0.29, "Sc": 0.13, "Ga": 0.09}, "threshold_shift_V": -0.171, "largest_force_left_eV_per_angstrom": 0.073, "dopants": {"Ga": {"effective_coordination_number": 4.8, "oxygen_bond_angstrom": 1.928, "share_of_its_oxygens_on_Si": 0.35, "share_of_its_oxygens_on_Hf": 0.6}, "Sc": {"effective_coordination_number": 5.21, "oxygen_bond_angstrom": 2.093, "share_of_its_oxygens_on_Si": 0.47, "share_of_its_oxygens_on_Hf": 0.53}}, "Si_O_Si_bridges": 41, "oxygens_on_one_Si": 14, "O_O_bonds": 0}, "structure_from_the_learned_potentials": {"cell_angstrom": [10.5, 10.5, 29.0], "elements": "Si O O Si Si Si Si O O Si Si O Si O O O O O O Si O O Si O O O O Si O Si O Si O O O O O O Si O O O Si O Si O Si Si O Si O Si Si O O Si O O O O O O O Si O Si O O O O O O O O O Hf Hf Hf O O O Hf O Hf O Hf O Hf Hf Hf O O O Hf O O Hf Hf O O Hf Hf O O O Hf O O Hf O O Hf O O O O O Hf Hf O O Hf O O Hf O O Hf Hf O O O O O O O O O O O Hf O O O O O O O Sc Ga Ga O Sc Sc O Ga O O O Sc O Ga O O", "tags": "00011000001101010111011001100101111101110100111110001101111001001010101012121222221222212211211211212121112211121121212211221222211121121121112211111111111111111111", "positions_angstrom": [[0.76, 0.581, 6.175], [4.452, 4.374, 8.341], [8.65, 3.185, 7.064], [7.873, 1.276, 13.069], [9.753, 5.267, 10.634], [4.683, 7.5, 6.874], [5.706, 1.906, 6.267], [0.191, 9.733, 6.882], [2.17, 0.05, 5.522], [8.631, 1.666, 6.475], [6.003, 7.21, 10.785], [9.399, 0.983, 13.582], [9.533, 9.768, 8.024], [8.532, 5.2, 11.661], [4.379, 6.017, 6.262], [0.557, 4.667, 11.443], [1.183, 1.844, 7.1], [2.919, 9.818, 12.108], [6.738, 0.894, 14.252], [10.358, 1.92, 14.512], [5.341, 3.475, 6.003], [5.912, 10.289, 9.593], [0.926, 4.599, 13.024], [3.704, 10.429, 7.777], [3.813, 7.754, 8.23], [4.425, 7.449, 10.591], [10.088, 6.815, 10.105], [9.352, 4.511, 7.668], [2.787, 3.875, 6.364], [3.651, 3.489, 12.454], [4.206, 8.718, 5.884], [8.361, 3.564, 16.13], [10.211, 9.543, 9.51], [7.073, 3.637, 15.191], [9.404, 2.391, 15.751], [7.725, 0.352, 11.712], [7.197, 1.58, 5.725], [6.502, 8.617, 11.565], [3.25, 4.315, 9.466], [6.139, 6.245, 12.056], [8.646, 0.603, 7.717], [3.076, 1.959, 12.415], [1.56, 3.396, 7.312], [2.054, 3.38, 8.857], [3.14, 7.316, 9.615], [2.546, 4.452, 13.115], [0.283, 8.276, 10.413], [3.653, 0.69, 11.616], [1.875, 8.208, 10.011], [7.62, 7.162, 8.023], [9.89, 1.242, 5.482], [4.726, 0.668, 8.808], [6.367, 10.217, 11.157], [5.202, 0.424, 12.022], [8.622, 8.436, 8.02], [3.246, 9.136, 13.564], [6.95, 6.911, 9.514], [3.709, 1.062, 10.024], [3.901, 3.892, 10.885], [9.582, 4.357, 9.264], [0.354, 4.46, 7.032], [0.304, 3.277, 13.744], [4.675, 0.869, 5.548], [4.265, 4.461, 6.717], [1.049, 1.022, 15.125], [3.661, 10.243, 6.152], [2.625, 5.794, 9.586], [8.454, 5.859, 7.439], [0.122, 8.542, 11.996], [5.608, 1.663, 7.884], [7.632, 2.801, 12.699], [6.298, 7.531, 7.136], [5.53, 5.2, 19.896], [6.614, 1.653, 23.516], [4.368, 7.962, 13.643], [5.176, 1.652, 21.99], [4.262, 5.044, 18.068], [10.431, 5.148, 21.986], [6.288, 10.401, 21.703], [9.059, 5.146, 23.454], [3.762, 6.908, 21.511], [10.426, 1.652, 21.987], [9.7, 8.252, 15.851], [5.173, 8.654, 21.996], [3.76, 10.405, 21.508], [7.761, 10.401, 23.088], [9.02, 3.392, 21.503], [1.562, 6.97, 19.61], [7.764, 6.9, 23.088], [7.764, 3.397, 23.086], [5.579, 3.5, 17.979], [8.215, 6.987, 17.734], [3.802, 8.657, 23.468], [10.37, 7.838, 13.824], [5.487, 1.655, 19.838], [9.014, 6.902, 21.504], [1.73, 10.396, 19.345], [7.054, 10.423, 19.461], [1.362, 8.652, 23.515], [7.941, 1.754, 19.746], [2.511, 6.902, 23.093], [6.85, 3.453, 19.513], [6.297, 3.4, 21.695], [0.118, 3.39, 18.136], [0.266, 1.455, 19.753], [1.672, 3.373, 19.429], [1.047, 3.4, 21.695], [6.62, 5.148, 23.516], [9.576, 5.226, 18.216], [2.968, 0.352, 17.629], [8.033, 8.654, 19.485], [2.513, 3.4, 23.089], [3.77, 5.582, 16.286], [5.679, 10.288, 17.89], [1.04, 6.902, 21.702], [3.699, 10.358, 14.571], [1.038, 10.403, 21.702], [6.862, 6.949, 19.402], [2.509, 10.403, 23.092], [9.054, 8.652, 23.458], [5.554, 8.65, 19.894], [2.071, 10.085, 15.998], [3.804, 1.652, 23.464], [3.769, 3.398, 21.507], [4.318, 1.777, 18.141], [6.289, 6.903, 21.705], [1.367, 5.149, 23.515], [10.425, 8.653, 21.988], [5.18, 5.149, 21.991], [3.907, 8.725, 16.497], [5.036, 3.521, 13.32], [0.296, 8.732, 19.854], [9.01, 10.403, 21.501], [2.712, 5.357, 19.325], [3.032, 3.34, 17.914], [6.614, 8.651, 23.518], [8.013, 5.173, 19.493], [0.295, 5.174, 19.939], [1.362, 1.655, 23.517], [0.759, 9.838, 17.573], [9.584, 8.687, 17.97], [5.419, 6.95, 17.903], [3.808, 5.151, 23.46], [9.054, 1.647, 23.461], [0.334, 6.857, 18.035], [8.408, 7.515, 13.653], [8.686, 0.096, 18.013], [9.014, 5.064, 16.155], [4.759, 7.034, 15.568], [6.491, 7.645, 13.45], [5.738, 2.472, 14.699], [8.149, 3.238, 17.735], [5.444, 10.197, 15.726], [8.008, 7.028, 15.672], [2.734, 1.634, 19.703], [9.39, 1.808, 18.496], [6.491, 8.518, 15.297], [4.927, 1.684, 16.12], [2.821, 8.543, 19.176], [7.144, 4.679, 12.983], [1.832, 8.698, 14.347], [4.496, 8.682, 18.295], [0.467, 5.981, 13.745], [6.42, 6.098, 14.629]]}, "structure_after_r2SCAN": {"cell_angstrom": [10.5, 10.5, 29.0], "elements": "Si O O Si Si Si Si O O Si Si O Si O O O O O O Si O O Si O O O O Si O Si O Si O O O O O O Si O O O Si O Si O Si Si O Si O Si Si O O Si O O O O O O O Si O Si O O O O O O O O O Hf Hf Hf O O O Hf O Hf O Hf O Hf Hf Hf O O O Hf O O Hf Hf O O Hf Hf O O O Hf O O Hf O O Hf O O O O O Hf Hf O O Hf O O Hf O O Hf Hf O O O O O O O O O O O Hf O O O O O O O Sc Ga Ga O Sc Sc O Ga O O O Sc O Ga O O", "tags": "00011000001101010111011001100101111101110100111110001101111001001010101012121222221222212211211211212121112211121121212211221222211121121121112211111111111111111111", "positions_angstrom": [[0.76, 0.581, 6.175], [4.452, 4.374, 8.341], [8.65, 3.185, 7.064], [7.984, 1.394, 12.882], [9.854, 5.336, 10.57], [4.683, 7.5, 6.874], [5.706, 1.906, 6.267], [0.191, 9.733, 6.882], [2.17, 0.05, 5.522], [8.631, 1.666, 6.475], [6.004, 7.242, 10.752], [9.514, 1.166, 13.406], [9.533, 9.768, 8.024], [8.692, 5.298, 11.658], [4.379, 6.017, 6.262], [0.708, 4.807, 11.335], [1.183, 1.844, 7.1], [2.99, 9.93, 11.99], [6.9, 1.043, 14.113], [10.493, 2.081, 14.33], [5.341, 3.475, 6.003], [5.899, 10.261, 9.558], [1.063, 4.764, 12.917], [3.704, 10.429, 7.777], [3.813, 7.754, 8.23], [4.422, 7.428, 10.591], [10.13, 6.883, 10.026], [9.352, 4.511, 7.668], [2.787, 3.875, 6.364], [3.756, 3.614, 12.407], [4.206, 8.718, 5.884], [8.571, 3.779, 15.925], [10.226, 9.595, 9.489], [7.311, 3.79, 14.942], [9.594, 2.569, 15.606], [7.81, 0.369, 11.602], [7.197, 1.58, 5.725], [6.521, 8.666, 11.511], [3.242, 4.337, 9.441], [6.22, 6.3, 12.019], [8.646, 0.603, 7.717], [3.188, 2.082, 12.409], [1.56, 3.396, 7.312], [2.054, 3.38, 8.857], [3.142, 7.319, 9.604], [2.676, 4.602, 13.062], [0.323, 8.337, 10.363], [3.735, 0.816, 11.586], [1.911, 8.253, 9.987], [7.62, 7.162, 8.023], [9.89, 1.242, 5.482], [4.726, 0.668, 8.808], [6.416, 10.265, 11.098], [5.294, 0.533, 11.962], [8.622, 8.436, 8.02], [3.347, 9.258, 13.438], [6.959, 6.912, 9.504], [3.756, 1.178, 9.998], [3.959, 3.975, 10.836], [9.582, 4.357, 9.264], [0.354, 4.46, 7.032], [0.397, 3.445, 13.577], [4.675, 0.869, 5.548], [4.265, 4.461, 6.717], [1.21, 1.205, 14.902], [3.661, 10.243, 6.152], [2.603, 5.813, 9.533], [8.454, 5.859, 7.439], [0.18, 8.661, 11.93], [5.608, 1.663, 7.884], [7.657, 2.878, 12.433], [6.298, 7.531, 7.136], [5.724, 5.474, 19.666], [6.832, 1.937, 23.279], [4.446, 8.075, 13.502], [5.394, 1.936, 21.754], [4.425, 5.3, 17.881], [10.65, 5.431, 21.749], [6.507, 10.685, 21.467], [9.277, 5.43, 23.218], [3.981, 7.191, 21.274], [10.644, 1.935, 21.75], [9.794, 8.494, 15.689], [5.392, 8.937, 21.759], [3.979, 10.689, 21.271], [7.98, 10.684, 22.851], [9.239, 3.676, 21.266], [1.747, 7.244, 19.372], [7.982, 7.184, 22.852], [7.983, 3.681, 22.849], [5.759, 3.766, 17.74], [8.414, 7.218, 17.573], [4.021, 8.941, 23.231], [10.488, 7.972, 13.748], [5.689, 1.921, 19.604], [9.232, 7.186, 21.267], [1.924, 10.674, 19.14], [7.253, 10.705, 19.242], [1.58, 8.936, 23.278], [8.145, 2.032, 19.544], [2.73, 7.186, 22.856], [7.036, 3.715, 19.278], [6.516, 3.684, 21.458], [0.298, 3.666, 17.912], [0.458, 1.732, 19.516], [1.853, 3.64, 19.202], [1.266, 3.683, 21.458], [6.838, 5.432, 23.279], [9.766, 5.504, 18.003], [3.139, 0.62, 17.434], [8.21, 8.925, 19.27], [2.732, 3.683, 22.853], [3.79, 5.878, 16.166], [5.874, 10.534, 17.675], [1.259, 7.185, 21.465], [3.853, 10.516, 14.373], [1.257, 10.687, 21.465], [7.051, 7.202, 19.194], [2.728, 10.687, 22.855], [9.273, 8.936, 23.222], [5.746, 8.91, 19.669], [2.245, 10.312, 15.826], [4.023, 1.936, 23.228], [3.988, 3.682, 21.27], [4.5, 2.044, 17.924], [6.508, 7.186, 21.468], [1.586, 5.433, 23.279], [10.644, 8.936, 21.751], [5.399, 5.433, 21.755], [4.063, 8.975, 16.329], [5.161, 3.686, 13.22], [0.487, 8.999, 19.635], [9.229, 10.686, 21.265], [2.897, 5.618, 19.146], [3.213, 3.6, 17.706], [6.833, 8.935, 23.282], [8.208, 5.42, 19.288], [0.48, 5.457, 19.702], [1.58, 1.939, 23.28], [0.933, 10.087, 17.37], [9.757, 8.954, 17.768], [5.62, 7.192, 17.671], [4.026, 5.434, 23.224], [9.273, 1.93, 23.224], [0.526, 7.131, 17.797], [8.534, 7.584, 13.535], [8.869, 0.369, 17.805], [9.184, 5.291, 15.944], [4.85, 7.246, 15.415], [6.629, 7.745, 13.334], [5.932, 2.63, 14.522], [8.316, 3.484, 17.521], [5.607, 10.401, 15.533], [8.096, 7.228, 15.547], [2.923, 1.913, 19.507], [9.576, 2.079, 18.267], [6.614, 8.724, 15.067], [5.067, 1.895, 15.92], [3.01, 8.816, 18.971], [7.273, 4.764, 12.89], [1.947, 8.859, 14.254], [4.688, 8.937, 18.096], [0.627, 6.137, 13.65], [6.508, 6.26, 14.583]]}, "run_times": ["melt and quench of 2 cells with the learned potential PET-MAD, 64 runs (164 atoms): 2,582 to 6,351 s each on 4 vCPUs (AMD EPYC, Intel Xeon).", "r²SCAN relaxation, 127 runs (164 atoms): 113 to 1,102 s each on 16 vCPUs (AMD EPYC, Intel Xeon).", "HSE06 single point, 4 runs (164 atoms): 692 to 893 s each on 16 vCPUs (AMD EPYC, Intel Xeon)."]}